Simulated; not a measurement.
{"material": "amorphous SiO₂/largely crystalline HfO₂ with an oxide layer of 50% Al and 50% Be, at 3.6×10¹⁴ cations/cm²", "family": "thinner and thicker dipole layers between amorphous silica and largely crystalline hafnia", "design": {"dopant": "Be", "codopant": "Al", "share": 50, "cations": 4}, "added_cations_1e14_per_cm2": {"Al": 1.81, "Be": 1.81}, "method": "Learned potentials made this structure. NEP89 quenched the two films, and PET-MAD relaxed them, and then, with every mass set to 25 u, melted the middle of the stack at 5000 K, held it at 3200 K for 4.5 ps, cooled it to 1400 K in 9 ps and then to 100 K, and relaxed it. r²SCAN at 500 eV (PAW, Γ point, dipole correction) then relaxed it for up to 12 steps, towards 0.12 eV/Å. Atoms tagged 0 stayed where the potentials put them, and those tagged 2 moved as one body. The undoped stacks' and crystalline oxides' values were calculated beforehand in the DFT code, with the same PAW files. A threshold shift is the vacuum step of a blank, which is the same stack with a layer of HfO₂, less this stack's. The blank's layer has as many cations as this one. What HSE06 adds to the blank is taken from a blank with eight. No cell was tested for whether bonds still join the silica to the hafnia.", "check_against_measurements": "At this dose the method failed its check. With La, Al and Y, mean shifts from the blank were 0.165 V off, where predicting no shift gives 0.166, though the three came out in the measured order. From the stack with no layer, which wasn't the check's zero, they were 0.05 V off. The measured values were interpolated or scaled from other doses, and the other elements and quantities are unchecked at this one. Measured with Al alone, in other stacks: +40 mV for each 10¹⁴/cm² (Suarez-Segovia et al., IEEE Electron Device Letters), and +0.12 V for 0.56 nm of its oxide (Zheng et al., IEEE Transactions on Electron Devices, 2022). No measured shift was compared for Be.", "limits": "There is no silicon channel, gate metal or fixed charge, and the layer was put at the interface by hand. The potentials have no explicit long-range electrostatics. PET-MAD's energies favour large dipoles more than r²SCAN's do, so it probably exaggerates differences between layers. The slab's free faces can set its gap. The melt's height is fixed by an assumed volume for each oxide, which the added thickness mostly repeats.", "note": "This is one small glass. Its step scatters from glass to glass by 0.6 to 1.2 V, depending on the layer, so only the mean of many is a prediction. A state's shares are as the DFT code divides it among the atoms, and another division would give other shares.", "zero_of_the_shifts": "The blank only adds HfO₂ to HfO₂, which should shift nothing, yet its vacuum step lies 0.21 ± 0.05 V from that of the stack with no layer, for an unknown cause. So the zero of these shifts is unsure by about that much, and those from the blank were mostly more negative than the measured ones.", "threshold_shift_of_all_cells_V": {"mean": 0.135, "standard_error": 0.071, "cells": 126, "mean_from_the_stack_with_no_layer": 0.341}, "r2SCAN": {"vacuum_step_hafnia_less_silica_eV": -0.915, "slab_gap_eV": 4.44, "highest_filled_state_shares": {"O": 0.95, "Si": 0.0, "Hf": 0.05, "Al": 0.0, "Be": 0.0}, "lowest_empty_state_shares": {"O": 0.41, "Si": 0.0, "Hf": 0.58, "Al": 0.0, "Be": 0.0}, "threshold_shift_V": -0.005, "largest_force_left_eV_per_angstrom": 0.118, "dopants": {"Al": {"effective_coordination_number": 3.89, "oxygen_bond_angstrom": 1.783, "share_of_its_oxygens_on_Si": 0.62, "share_of_its_oxygens_on_Hf": 0.62}, "Be": {"effective_coordination_number": 2.68, "oxygen_bond_angstrom": 1.525, "share_of_its_oxygens_on_Si": 0.67, "share_of_its_oxygens_on_Hf": 0.5}}, "Si_O_Si_bridges": 43, "oxygens_on_one_Si": 10, "O_O_bonds": 0}, "structure_from_the_learned_potentials": {"cell_angstrom": [10.5, 10.5, 27.0], "elements": "O Si O Si O O O O O O Si O Si O O O O Si O Si O O O Si O O Si O O O O Si Si Si O O Si O Si O O O O O O O Si Si Si O Si O Si Si O Si O O O O Si O Si Si O O O O O O Si O O Hf O O Hf Hf Hf Hf O Hf O O Hf O Hf Hf Hf Hf O Hf O O O Hf O O Hf Hf O O O O O O O O O O O Hf Hf O O O O O Hf O Hf Hf O Hf Hf O O O Hf O O O O O O O Hf O O O O O O O Al Al Be O Be O O O O", "tags": "011100111010010010100100011001100000111000110001110100000111101111111011211212222112122221111221122112222122121211212221211211122221121111121211111111111", "positions_angstrom": [[3.092, 1.121, 7.41], [0.843, 10.075, 10.6], [5.132, 5.802, 9.848], [8.216, 10.112, 10.454], [2.183, 6.984, 5.619], [3.866, 6.94, 7.66], [1.616, 2.268, 9.326], [9.805, 9.845, 10.19], [3.589, 1.716, 10.808], [9.058, 6.115, 8.328], [4.951, 1.484, 11.645], [5.565, 9.463, 7.252], [1.804, 0.98, 8.376], [0.214, 6.781, 10.432], [3.583, 2.873, 5.596], [0.832, 9.074, 6.257], [0.158, 4.478, 9.041], [8.568, 6.41, 6.818], [1.799, 10.131, 9.301], [7.041, 9.083, 7.813], [3.903, 4.361, 7.893], [9.977, 7.596, 13.0], [1.005, 6.893, 7.93], [4.42, 4.039, 6.379], [9.868, 6.897, 5.928], [4.884, 0.453, 15.266], [7.598, 2.719, 11.077], [9.535, 0.22, 5.249], [8.294, 2.97, 7.879], [4.541, 1.864, 13.185], [5.464, 10.475, 11.654], [8.001, 0.454, 5.782], [0.483, 0.132, 5.984], [3.167, 1.306, 5.805], [6.786, 10.088, 5.044], [8.024, 4.979, 6.195], [2.459, 4.877, 12.552], [6.582, 5.386, 12.096], [7.367, 4.588, 13.288], [7.524, 7.674, 7.06], [7.779, 2.079, 5.603], [0.487, 0.898, 7.431], [7.273, 9.259, 9.414], [8.618, 5.417, 13.847], [7.997, 10.326, 7.311], [5.934, 3.531, 6.586], [3.774, 6.914, 6.015], [9.038, 4.346, 8.819], [2.072, 2.224, 10.878], [1.28, 8.883, 11.66], [7.532, 3.424, 6.527], [3.992, 5.174, 12.155], [3.947, 5.738, 8.766], [5.308, 9.598, 5.655], [4.627, 8.132, 5.303], [0.841, 7.464, 6.407], [4.285, 0.281, 5.237], [5.987, 2.549, 10.978], [7.839, 9.362, 11.867], [1.175, 0.939, 11.478], [3.762, 0.749, 14.142], [4.343, 5.45, 5.551], [0.937, 5.94, 9.224], [5.224, 6.021, 11.492], [8.265, 3.926, 10.174], [1.677, 6.291, 12.466], [1.861, 3.624, 11.643], [2.512, 5.708, 9.594], [10.25, 0.949, 17.516], [1.712, 0.873, 5.172], [0.618, 7.342, 11.891], [7.914, 3.198, 12.591], [3.734, 3.09, 19.949], [6.747, 8.254, 15.941], [2.629, 1.613, 18.177], [8.934, 8.336, 21.904], [8.816, 9.711, 13.683], [10.231, 3.085, 21.532], [2.32, 8.338, 20.431], [4.983, 3.086, 21.533], [6.455, 10.086, 20.142], [6.666, 1.302, 15.69], [3.02, 10.05, 13.401], [8.984, 6.584, 19.946], [8.823, 10.052, 17.927], [8.934, 1.338, 21.904], [10.231, 6.585, 21.532], [10.232, 10.084, 21.533], [7.568, 1.335, 20.428], [1.294, 4.867, 16.583], [7.599, 6.37, 16.277], [3.96, 3.236, 17.896], [2.526, 6.556, 16.281], [8.983, 10.084, 19.946], [3.685, 8.338, 21.907], [6.666, 4.473, 16.511], [2.874, 3.487, 16.257], [3.685, 4.842, 21.908], [2.319, 4.838, 20.432], [3.849, 6.69, 17.821], [0.14, 10.258, 13.627], [0.876, 4.836, 21.954], [3.685, 1.339, 21.906], [8.935, 4.837, 21.904], [1.206, 6.587, 20.143], [7.824, 0.817, 14.19], [8.985, 3.086, 19.945], [6.128, 8.335, 21.952], [8.147, 1.232, 10.631], [6.456, 3.085, 20.143], [0.342, 3.06, 16.344], [4.982, 10.085, 21.533], [1.522, 1.352, 16.565], [7.738, 8.227, 18.25], [6.127, 1.335, 21.954], [6.484, 8.7, 14.033], [1.206, 3.086, 20.144], [1.206, 10.088, 20.144], [7.569, 4.835, 20.428], [7.915, 1.371, 18.37], [2.318, 1.337, 20.432], [9.026, 6.546, 17.797], [10.318, 4.92, 17.965], [7.568, 8.336, 20.429], [1.315, 8.19, 16.697], [7.842, 4.731, 18.254], [5.052, 5.028, 17.632], [3.734, 10.087, 19.948], [4.982, 6.585, 21.532], [6.455, 6.585, 20.141], [3.735, 6.588, 19.948], [10.183, 8.363, 17.802], [5.558, 2.651, 16.872], [0.877, 8.336, 21.956], [8.832, 8.369, 15.194], [8.022, 2.946, 16.238], [9.277, 2.942, 17.784], [7.264, 10.132, 16.574], [5.079, 7.802, 16.815], [0.877, 1.335, 21.956], [2.53, 4.861, 18.3], [6.127, 4.834, 21.954], [10.488, 6.461, 15.897], [1.646, 9.952, 16.053], [6.032, 8.98, 12.343], [9.396, 6.789, 14.502], [2.759, 3.202, 14.762], [2.238, 4.416, 14.078], [1.533, 10.031, 13.067], [6.35, 4.306, 14.537], [5.217, 7.595, 11.742], [2.466, 8.176, 18.297], [2.514, 1.683, 14.704]]}, "structure_after_r2SCAN": {"cell_angstrom": [10.5, 10.5, 27.0], "elements": "O Si O Si O O O O O O Si O Si O O O O Si O Si O O O Si O O Si O O O O Si Si Si O O Si O Si O O O O O O O Si Si Si O Si O Si Si O Si O O O O Si O Si Si O O O O O O Si O O Hf O O Hf Hf Hf Hf O Hf O O Hf O Hf Hf Hf Hf O Hf O O O Hf O O Hf Hf O O O O O O O O O O O Hf Hf O O O O O Hf O Hf Hf O Hf Hf O O O Hf O O O O O O O Hf O O O O O O O Al Al Be O Be O O O O", "tags": "011100111010010010100100011001100000111000110001110100000111101111111011211212222112122221111221122112222122121211212221211211122221121111121211111111111", "positions_angstrom": [[3.092, 1.121, 7.41], [1.011, 9.879, 10.556], [5.139, 5.794, 9.847], [8.366, 10.056, 10.439], [2.183, 6.984, 5.619], [3.866, 6.94, 7.66], [1.622, 2.184, 9.422], [9.951, 9.781, 10.168], [3.776, 1.551, 10.652], [9.058, 6.115, 8.328], [5.123, 1.409, 11.549], [5.565, 9.463, 7.252], [1.804, 0.98, 8.376], [0.174, 6.541, 10.446], [3.583, 2.873, 5.596], [0.832, 9.074, 6.257], [0.209, 4.414, 8.846], [8.568, 6.41, 6.818], [1.885, 10.081, 9.22], [7.041, 9.083, 7.813], [3.903, 4.361, 7.893], [10.126, 7.505, 13.01], [1.005, 6.893, 7.93], [4.42, 4.039, 6.379], [9.868, 6.897, 5.928], [5.215, 0.411, 15.086], [7.74, 2.65, 11.032], [9.535, 0.22, 5.249], [8.294, 2.97, 7.879], [4.649, 1.877, 13.046], [5.687, 10.423, 11.702], [8.001, 0.454, 5.782], [0.483, 0.132, 5.984], [3.167, 1.306, 5.805], [6.786, 10.088, 5.044], [8.024, 4.979, 6.195], [2.599, 4.741, 12.586], [6.686, 5.279, 12.05], [7.512, 4.513, 13.241], [7.524, 7.674, 7.06], [7.779, 2.079, 5.603], [0.487, 0.898, 7.431], [7.367, 9.24, 9.407], [8.807, 5.325, 13.724], [7.997, 10.326, 7.311], [5.934, 3.531, 6.586], [3.774, 6.914, 6.015], [9.076, 4.327, 8.776], [2.272, 2.052, 10.893], [1.429, 8.596, 11.451], [7.532, 3.424, 6.527], [4.103, 5.158, 12.194], [3.947, 5.738, 8.766], [5.308, 9.598, 5.655], [4.627, 8.132, 5.303], [0.841, 7.464, 6.407], [4.285, 0.281, 5.237], [6.138, 2.469, 10.848], [8.034, 9.305, 11.859], [1.458, 0.699, 11.526], [4.03, 0.693, 14.035], [4.343, 5.45, 5.551], [0.946, 5.87, 9.172], [5.332, 5.975, 11.492], [8.42, 3.887, 10.182], [1.705, 6.074, 12.456], [2.114, 3.426, 11.704], [2.515, 5.676, 9.578], [10.521, 0.725, 17.464], [1.712, 0.873, 5.172], [0.698, 7.16, 11.847], [7.993, 3.086, 12.569], [4.033, 2.873, 19.915], [7.029, 8.049, 15.932], [2.91, 1.403, 18.127], [9.234, 8.119, 21.869], [9.088, 9.55, 13.677], [10.531, 2.868, 21.498], [2.619, 8.12, 20.397], [5.283, 2.868, 21.499], [6.754, 9.868, 20.107], [6.979, 1.112, 15.778], [3.256, 10.014, 13.29], [9.283, 6.368, 19.912], [9.108, 9.818, 17.886], [9.233, 1.121, 21.869], [10.53, 6.368, 21.497], [10.532, 9.867, 21.498], [7.868, 1.118, 20.394], [1.584, 4.666, 16.515], [7.962, 6.179, 16.193], [4.235, 3.044, 17.866], [2.81, 6.35, 16.245], [9.283, 9.867, 19.912], [3.985, 8.121, 21.873], [6.932, 4.314, 16.5], [3.21, 3.333, 16.21], [3.984, 4.625, 21.874], [2.618, 4.622, 20.398], [4.116, 6.467, 17.79], [0.382, 10.166, 13.6], [1.175, 4.619, 21.92], [3.984, 1.122, 21.872], [9.234, 4.62, 21.87], [1.506, 6.37, 20.109], [8.163, 0.644, 14.298], [9.284, 2.869, 19.911], [6.427, 8.118, 21.918], [8.323, 1.177, 10.6], [6.756, 2.868, 20.109], [0.65, 2.839, 16.32], [5.282, 9.868, 21.499], [1.794, 1.114, 16.539], [8.037, 7.992, 18.212], [6.426, 1.118, 21.92], [6.78, 8.538, 14.027], [1.505, 2.869, 20.11], [1.505, 9.87, 20.109], [7.869, 4.618, 20.394], [8.2, 1.168, 18.303], [2.618, 1.12, 20.398], [9.339, 6.339, 17.77], [10.613, 4.706, 17.914], [7.868, 8.119, 20.394], [1.601, 7.98, 16.658], [8.132, 4.549, 18.222], [5.343, 4.827, 17.66], [4.033, 9.87, 19.914], [5.282, 6.368, 21.498], [6.754, 6.368, 20.107], [4.034, 6.371, 19.914], [10.49, 8.151, 17.792], [5.849, 2.483, 16.867], [1.176, 8.119, 21.922], [9.136, 8.274, 15.255], [8.308, 2.809, 16.202], [9.568, 2.743, 17.733], [7.447, 9.9, 16.64], [5.372, 7.539, 16.775], [1.176, 1.118, 21.922], [2.808, 4.652, 18.265], [6.426, 4.617, 21.92], [10.752, 6.272, 15.852], [1.967, 9.73, 16.007], [6.257, 8.908, 12.366], [9.575, 6.638, 14.528], [2.996, 3.054, 14.742], [2.39, 4.274, 14.119], [1.769, 10.269, 13.043], [6.556, 4.258, 14.538], [5.403, 7.544, 11.764], [2.75, 7.961, 18.259], [2.748, 1.539, 14.672]]}, "run_times": ["melt and quench of 2 cells with the learned potential PET-MAD, 64 runs (153 atoms): 2,022 to 5,559 s each on 4 vCPUs (AMD EPYC, Intel Xeon).", "r²SCAN relaxation, 128 runs (153 atoms): 87 to 717 s each on 16 vCPUs (AMD EPYC, Intel Xeon).", "HSE06 single point, 4 runs (153 atoms): 352 to 826 s each on 16 vCPUs (AMD EPYC, Intel Xeon)."]}